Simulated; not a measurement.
{"step": "CH3NC* → CH2NC* + H*", "face": "CoSi(100)", "about": "Part of a network of reactions for the thermal atomic layer deposition of CoSi on itself. The slab was cut from the crystal at rev-vdW-DF2's lattice (a = 4.419 Å), and is 7.5 Å thick, with its lowest 50% of atoms held and Co and Si outermost. In rev-vdW-DF2 it had the lowest surface energy, by only 1 to 3%, of 29 endings of 6 low-index faces that aren't polar, each in its smallest cell, at chemical potentials midway between those of the film's equilibria with its two neighbouring solids. In rev-vdW-DF2's tests of this slab with Cl, CO and an adatom, a finer k-mesh than the energies' moved an energy of adsorption by up to 0.008 eV (0.5%), a wider cell (where the site was the same) by 0.005 eV (0.3%), and more held layers by 0.01 eV (0.7%), where the percentages are of those energies' mean size. The clean slab has no moment in rev-vdW-DF2, but r²SCAN+rVV10 has a magnetic state that is 20 meV an atom lower, which isn't used.", "method": "Plane-wave PAW DFT in our DFT code. rev-vdW-DF2 made the structures and vibrations, from starts that learned potentials proposed, and r²SCAN+rVV10, optB88-vdW and RPBE are single points on those structures. optB88-vdW is close kin to rev-vdW-DF2, so their agreement shows little, and RPBE has no dispersion, so it binds large fragments too weakly. A star marks what is adsorbed. Each fragment is alone in its cell on a clean face, where a film that grows is crowded and rough. Energies are electronic, with no zero-point energy unless they say so. The slab is Co48Si48, with its lowest 48 atoms held, in a cell of 1.17 nm² by 25 Å, with a dipole correction. Its k-mesh is 2×2 shifted for structures and 3×3 for energies, which are extrapolated from a Gaussian smearing of 0.2 eV. Each energy had a search for lower electronic states. rev-vdW-DF2's also tested for a magnet, and the other methods have spin only where it found one. Wavenumbers are with the slab held still, so by the reduced mass the stretch of a bond to one of its atoms is too low, by up to about half where that atom is much the lighter. Reactants and products are each at their lowest found, and apart, from runs that aren't among those timed here. Atoms count as bonded within 1.22 times the sum of their covalent radii plus 0.1 Å, and hollows of different stacking aren't told apart.", "search": "The learned potential PET-MAD began 18 scans and 40 guesses with the bonds half made, and refined the lowest, which it also tried at 24 other places. Another learned potential climbed from 32 copies of the lowest tops. DFT tried 3 of the lowest paths, and a lower one may exist. Moves between sites and conformers are taken to be faster than the step. One calculator jumped between all these structures, which is the likely cause of any warning on its trajectory's energy.", "known_errors": ["Against 15 barriers of small molecules on Ru, Rh, Ir and NiAl, derived from measurements (three are those of functionals that match molecular beams, one of them RPBE), the mean absolute error was 0.41 eV (46% of the mean size) in rev-vdW-DF2, 0.50 (55%) in r²SCAN+rVV10, 0.35 (39%) in optB88-vdW and 0.16 (18%) in RPBE. On average rev-vdW-DF2 put the 7 from the gas 0.56 eV (77%) too low, the 5 splittings on the surface 0.29 eV (31%) too low and the 3 recombinations 0.28 eV (22%) too high. In rev-vdW-DF2, 29 differences between them of over 0.2 eV (0.87 on average) were 58% off, and 86% had the right sign. So rev-vdW-DF2 missed our pass mark (0.2 eV and 25%, with differences under 50% off and 85% right in sign). RPBE met it. Trends between faces are barely tested. No measured case had a halogen, a precursor or a large ligand, or was on Mo or a silicide.", "A random 162 steps were searched again on PET-MAD alone, about three times as hard and from another seed. In rev-vdW-DF2 its top was over 0.1 eV lower (about 14% of a typical barrier) in 24, and that much higher in 11. Only 10 of the lower ones were converged saddles that lead to the products, and those were at most 0.5 eV lower.", "As a test of the program alone, VASP made r²SCAN+rVV10 single points on the same structures for 1099 steps of smaller fragments without spin. Its barriers differed from our DFT code's by a mean 0.004 eV (0.6% of their mean size), and by at most 0.03."], "outcome": "The top is a saddle that was converged on DFT's forces, with a negative curvature along its mode. DFT relaxations from its two sides gave the structures before and after it. Those could stop at 0.05 eV/Å, so either may be a shelf and no true minimum.", "top_above_the_reactants_eV": {"rev-vdW-DF2": 1.05, "r²SCAN+rVV10": 1.08, "optB88-vdW": 1.14, "RPBE": 1.44, "range": "0.39 eV, 33% of their mean size (0.09 eV without RPBE)"}, "reaction_energy_eV": {"rev-vdW-DF2": 0.58, "r²SCAN+rVV10": 0.55, "optB88-vdW": 0.61, "RPBE": 0.96, "range": "0.41 eV, 61% of their mean size (0.06 eV without RPBE)", "signs": "agree"}, "rates": {"about": "By transition-state theory, at kT/h over the highest in free energy of the top and the two sides, with no tunnelling, diffusion or count of equivalent paths. Where two fragments meet, a constant is per site, and is to be multiplied by both coverages. The adsorbate's atoms vibrate harmonically on a rigid slab, with imaginary modes and those under 50 cm⁻¹ raised to that, which understates the entropy of what is loosely bound.", "°C": [200, 300, 400], "forward": {"rev-vdW-DF2_zero_point_change_to_the_top_eV": -0.15, "rev-vdW-DF2_prefactor_over_the_top_at_300_°C_per_s": "8.4e+10", "log10_rate_constant_per_s": {"rev-vdW-DF2": [1.4, 3.0, 4.2], "r²SCAN+rVV10": [1.1, 2.8, 4.0], "optB88-vdW": [0.4, 2.3, 3.6], "RPBE": [-2.8, -0.4, 1.3], "range": [4.2, 3.4, 2.9], "range_without_RPBE": [1.0, 0.7, 0.6]}}, "backward": {"rev-vdW-DF2_zero_point_change_to_the_top_eV": -0.02, "rev-vdW-DF2_prefactor_over_the_top_at_300_°C_per_s": "1.0e+13", "log10_rate_constant_per_s": {"rev-vdW-DF2": [8.2, 9.1, 9.7], "r²SCAN+rVV10": [7.5, 8.5, 9.3], "optB88-vdW": [7.6, 8.6, 9.3], "RPBE": [8.1, 9.0, 9.6], "range": [0.7, 0.6, 0.4], "range_without_RPBE": [0.7, 0.6, 0.4]}}}, "in_rev-vdW-DF2": {"apart": {"CH3NC*": "C to 1 Co", "CH2NC*": "C to 1 Co; C to 1 Si", "H*": "H to 1 Co and 1 Si"}, "along_the_path": {"before": {"eV_against_the_top_on_the_structures_mesh": -1.05, "parting_C3–H4_Å": 1.1, "bonded": "C to 1 Co"}, "top": {"eV_against_the_top_on_the_structures_mesh": 0.0, "parting_C3–H4_Å": 1.65, "bonded": "C to 1 Co (×2); H to 1 Co"}, "after": {"eV_against_the_top_on_the_structures_mesh": -0.27, "parting_C3–H4_Å": 2.33, "bonded": "C to 1 Co (×2); H to 1 Co and 1 Si"}}, "at_the_top": {"bonds_to_the_slab_Å": {"C1–Co(s)": [1.81], "C3–Co(s)": [2.25], "H4–Co(s)": [1.53]}, "own_bonds_Å": {"C1–N2": 1.2, "N2–C3": 1.4, "C3–H5": 1.1, "C3–H6": 1.1}, "bader_charge_e": -0.49, "bader_charges_e": {"C1": 0.59, "N2": -1.38, "C3": 0.3, "H4": -0.11, "H5": 0.06, "H6": 0.05}, "work_function_eV": {"clean": 4.79, "with_it": 4.63}, "d_band_centre_of_the_bonded_atoms_when_clean_eV": -1.05, "largest_move_of_a_slab_atom_Å": 0.23, "wavenumbers_cm-1": "831i 114 155 187 330 385 390 420 481 710 990 1086 1196 1408 1857 1906 2966 3015", "structure_Å": "C1 0.00 0.00 1.57; N2 -0.73 -0.72 2.20; C3 -1.85 -1.56 2.21; H4 -1.81 -2.96 1.34; H5 -2.78 -0.99 2.34; H6 -1.78 -2.29 3.03; Co(s) 0.72 0.76 0.10; Co(s) -2.30 -2.22 0.11"}}, "run_times": ["a search for a fragment's poses with the learned potential PET-MAD (102 atoms): 955 s on 16 vCPUs (AMD EPYC).", "a search for a step's saddles with the learned potential PET-MAD (102 atoms): 3,304 s on 16 vCPUs (AMD EPYC).", "rev-vdW-DF2 search for a saddle and its ends in our DFT code, with the learned potential PET-MAD choosing the steps, 2 runs (102 atoms): 810 to 1,264 s each on 16 vCPUs (AMD EPYC).", "rev-vdW-DF2 relaxation of a slab in our DFT code (96 atoms): 26 s on 16 vCPUs (AMD EPYC).", "rev-vdW-DF2 single point on a slab in our DFT code, with a search for lower electronic states, 3 runs (96 to 102 atoms): 18 to 714 s each on 16 vCPUs (AMD EPYC).", "r²SCAN+rVV10 single point on a slab in our DFT code, with a search for lower electronic states, 2 runs (96 to 102 atoms): 173 to 312 s each on 16 vCPUs (AMD EPYC).", "optB88-vdW single point on a slab in our DFT code, with a search for lower electronic states, 2 runs (96 to 102 atoms): 42 to 80 s each on 16 vCPUs (AMD EPYC).", "RPBE single point on a slab in our DFT code, with a search for lower electronic states, 2 runs (96 to 102 atoms): 36 to 84 s each on 16 vCPUs (AMD EPYC).", "searches for saddles and their ends with a learned potential, and not DFT (102 atoms): 19 s on one shared H100.", "rev-vdW-DF2 force constants of an adsorbate by finite differences in our DFT code (102 atoms): 858 s on 16 vCPUs (AMD EPYC)."]}